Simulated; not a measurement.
{"formula": "Ca6FeN5", "space_group": "P6_3/mcm", "property": "a calculation that gave no result", "of": {"calculation": "the vibrations' shifts with pressure"}, "method": {"name": "the vibrations' shifts with pressure, for the crystal as relaxed in r²SCAN", "program": "dft"}, "notes": ["The remaining notes are on the crystal's structure and ground state.", "r²SCAN can choose the wrong magnetic order, or give one to a crystal that really has none."], "caution": "The crystal's structure or ground state is in some doubt; see the notes after the results.", "structure": {"cell": {"a": 6.211, "c": 12.182}, "sites": [["Ca", "12k", 0.3994, 0, 0.1207], ["Fe", "2a", 0, 0, 0.25], ["N", "4d", "1/3", "2/3", 0], ["N", "6g", 0.7122, 0, 0.25]], "relaxed_in": "r²SCAN", "starting_structure": "a calculated one from the Materials Project"}, "ground_state": {"method": "r²SCAN", "program": "dft", "energy_above_hull_meV_per_atom": 0, "magnetic_order": "antiferromagnetic"}, "notes_on_the_results": {"notes": ["It was stopped before it finished.", "The remaining notes are on the crystal's structure and ground state.", "A distortion to a lower symmetry shifts atoms by up to 0.10 Å, which is averaged out in the structure that is given.", "Without a U, the gap in r²SCAN of a compound with moments on an open d shell can be several times too narrow."]}, "run_times": {"this_calculation": ["r²SCAN relaxation in a fixed cell, 7 runs (96 atoms, 30 k-points, spin-polarised): from 8.6 min (4 steps) to 16 min (7 steps) on 16 vCPUs (AMD EPYC), summing to 87 min.", "r²SCAN finite-difference Γ-point phonons with their ground state, unfinished (96 atoms, 30 k-points, spin-polarised): 20 h on 16 vCPUs (AMD EPYC).", "Together these used 343 vCPU-hours."]}}